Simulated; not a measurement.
{"formula": "Rh2S3", "space_group": "Pbcn", "property": "band gap under pressure", "method": {"name": "r²SCAN, from cells of slightly less and more volume with the shape and atoms relaxed, at 0 K", "program": "dft", "known_error": "In our tests of r²SCAN on nine mostly stiff crystals without moments, the gap's dE/d ln V was on average 1.0 eV from the measured one and its dE/dP 7 meV per GPa, though a soft crystal's error per GPa can be many times that."}, "caution": "The crystal's structure or ground state is in some doubt; see the notes after the results.", "structure": {"cell": {"a": 8.514, "b": 6.005, "c": 6.163}, "sites": [["Rh", "8d", 0.1064, 0.2487, 0.0327], ["S", "4c", 0, 0.548, 0.25], ["S", "8d", 0.1515, 0.1092, 0.3935]], "relaxed_in": "r²SCAN", "starting_structure": "a measured one from the Crystallography Open Database"}, "values": {"gap_slope_with_pressure_meV_per_GPa": 9.2, "gap_slope_with_log_volume_eV": -1.48, "least_direct_gap_slope_with_log_volume_eV": -1.48, "hydrostatic_bulk_modulus_GPa": 161}, "ground_state": {"method": "r²SCAN", "program": "dft", "energy_above_hull_meV_per_atom": 0, "band_gap_eV": 0.46, "magnetic_order": "none"}, "notes_on_the_results": {"notes": ["With 2% less and more volume (steps of 0.02 in ln V), and the shape and atoms relaxed, the pressure changes by +3.38 and −3.05 GPa, which is a bulk modulus of 161 GPa. Each 1% of volume changes a by 0.36%, b by 0.30% and c by 0.33%.", "The r²SCAN gap changes by +31 meV when squeezed and by −28 meV when stretched, so dE/d ln V is −1.48 eV and dE/dP is 9.2 meV per GPa.", "The gap stays direct, so the least direct gap has nearly the same slope.", "The remaining notes are on the crystal's structure and ground state.", "In r²SCAN, a gap as narrow as this crystal's is often half the real one, or less."]}, "run_times": {"this_property": ["r²SCAN relaxation in a fixed cell, 6 runs (20 atoms, 108 k-points): from 12 s (2 steps) to 22 s (4 steps) on 16 vCPUs (AMD EPYC), summing to 1.7 min.", "r²SCAN single point with band energies, 3 runs (20 atoms, 72 k-points, bands at 47 k-points): 10 to 13 s each on 16 vCPUs (AMD EPYC), summing to 34 s.", "Together these used 37 vCPU-minutes."]}}